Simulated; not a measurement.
{"material": "β-AlIn₀.₂₅Ga₀.₇₅O₃/β-Al₀.₇₅Ga₁.₂₅O₃ on β-Ga₂O₃(010)", "family": "junctions of β-Ga₂O₃'s alloys", "design": {"substrate": "beta-Ga2O3", "face": "010", "first": "beta-AlIn0.25Ga0.75O3", "second": "beta-Al0.75Ga1.25O3"}, "junction": "β-AlIn₀.₂₅Ga₀.₇₅O₃/β-Al₀.₇₅Ga₁.₂₅O₃ on β-Ga₂O₃(010)", "structure": "β-gallia", "substrate": "β-Ga₂O₃", "face": "(010)", "method": {"program": "dft", "version": "0.2.0 for most permittivities and relaxations of superlattices", "settings": "PAW at 520 eV. Each layer is relaxed in r²SCAN as a strained bulk crystal. Its band edges are those of a dielectric-dependent hybrid, which is PBE0 with its share of exact exchange set once to the inverse of the layer's electronic permittivity in r²SCAN. r²SCAN adds the shifts from a finer k-mesh and from spin–orbit coupling. The potentials at the atoms of an r²SCAN superlattice line up the two layers, whose middles are held while the interfaces relax, and the barriers are the mean of its two interfaces'."}, "check_against_measurements": {"summary": "The barrier for electrons was compared with 10 measured junctions of β-(Al,Ga)₂O₃ on β-Ga₂O₃ (Bhuiyan et al., 2020, 2021 and 2023; Wakabayashi et al., 2018), each a valence offset from photoemission plus measured gaps, with up to 52% Al, which was rounded to eighths. Its mean error was 0.07 eV in a value and 0.12 eV in a change between two junctions, but nine of the ten come from one laboratory and are uncertain by 0.15 to 0.2 eV, and four are on (100), which isn't offered here since its calculated value depends by up to 0.2 eV on where the alloy's cell is cut. The barrier for holes, on which the type of alignment rests, failed its check, and the face's effect, alloys with In or more Al, other substrates and the gaps are unchecked.", "properties": {"barrier for electrons": {"bar": "met", "least_change_taken_as_resolved": "0.2 eV"}}, "failed": {"barrier for holes": "an error in a change of 0.133 eV, against a bar of 0.06 and 0.125 for predicting no change"}}, "warnings": "An alloy is one small ordered cell, the interfaces are undoped, and the atoms don't vibrate. Whether a layer could be grown, or would relax its strain, separate or take another structure, is untested.", "definitions": "The barrier for electrons is the second layer's conduction edge less the first's, and that for holes is the first's valence edge less the second's. Of the four methods, the last is the result, and the only one that the check against measurements speaks of. The substrate only sets the lattice in the plane. Strain is positive under tension, against a lattice that in an alloy is interpolated linearly between calculated ones.", "barriers_from_the_first_layer_into_the_second_eV": {"r²SCAN": {"electrons": 0.123, "holes": -0.06}, "HSE06": {"electrons": 0.157, "holes": -0.052}, "dielectric-dependent hybrid": {"electrons": 0.142, "holes": -0.093}, "that hybrid with spin–orbit coupling": {"electrons": 0.142, "holes": -0.093}}, "calculated_alignment": "between straddling and staggered, as one barrier is under 0.1 eV", "layers": [{"material": "β-AlIn₀.₂₅Ga₀.₇₅O₃", "is_an_ordered_model_of_an_alloy": true, "strains_along_the_cell_vectors_in_the_plane_percent": [0.73, 0.34], "principal_strains_in_the_plane_percent": [0.07, 0.84], "strain_along_the_growth_percent": -0.52, "mean_bonds_A": {"In–O": 2.131, "Al–O": 1.952, "Ga–O in tetrahedra": 1.841, "Al–O in tetrahedra": 1.796}, "electronic_permittivity_r2scan": 3.4, "share_of_exact_exchange": 0.294, "orbitals_of_the_edges_r2scan": {"valence": {"O 2p": 0.98, "Al 3p": 0.007}, "conduction": {"O 2s": 0.285, "O 2p": 0.092, "In 5s": 0.166, "Al 3s": 0.137, "Al 3p": 0.008, "Ga 4s": 0.296, "Ga 4p": 0.013}}, "gap_eV": {"r²SCAN": 3.441, "HSE06": 4.546, "dielectric-dependent hybrid": 5.732, "that hybrid with spin–orbit coupling": 5.733}, "structure_before_relaxing_A": {"symbols": ["O", "O", "O", "O", "O", "O", "O", "O", "O", "O", "O", "O", "In", "Al", "Al", "Al", "Ga", "Al", "Ga", "Ga"], "cell": [[5.809, 0.0, 0.0], [-2.925066, 11.899769, 0.0], [0.0, 0.0, 3.012804]], "positions": [[0.156354, 1.963462, 0.0], [2.764431, 2.05866, 0.0], [0.04208, 5.902285, 0.0], [2.841854, 5.997484, 0.0], [0.119503, 9.841109, 0.0], [2.72758, 9.936307, 0.0], [4.304387, 0.047599, 1.506402], [1.582036, 3.891225, 1.506402], [4.190113, 3.986423, 1.506402], [-1.306179, 7.913346, 1.506402], [1.301898, 8.008545, 1.506402], [-1.420453, 11.85217, 1.506402], [2.990452, 4.045922, 0.0], [-0.106518, 7.853848, 0.0], [1.356015, 1.903963, 1.506402], [1.527919, 9.995806, 1.506402], [4.354899, 1.070979, 0.0], [-1.470965, 10.82879, 0.0], [-0.008432, 4.878905, 1.506402], [2.892366, 7.020864, 1.506402]]}, "structure_after_relaxing_A": {"symbols": ["O", "O", "O", "O", "O", "O", "O", "O", "O", "O", "O", "O", "In", "Al", "Al", "Al", "Ga", "Al", "Ga", "Ga"], "cell": [[5.809, 0.0, 0.0], [-2.925066, 11.899769, 0.0], [0.0, 0.0, 3.005435]], "positions": [[0.178785, 1.755214, -0.0], [2.671347, 1.874483, 0.0], [0.100165, 6.05882, -0.0], [2.87577, 6.191707, -0.0], [0.088729, 9.864299, 0.0], [2.702485, 9.982857, 0.0], [4.273405, -0.05353, 1.502718], [1.440109, 3.761839, 1.502718], [4.373211, 3.946846, 1.502718], [-1.20286, 7.980113, 1.502718], [1.291338, 8.136985, 1.502718], [-1.465114, 11.731685, 1.502718], [2.954364, 4.066224, 0.0], [-0.051966, 7.949889, -0.0], [1.311528, 1.721195, 1.502718], [1.49962, 10.028781, 1.502718], [4.322254, 0.987859, 0.0], [-1.497701, 10.780213, 0.0], [0.039388, 4.991616, 1.502718], [2.934486, 7.240595, 1.502718]]}}, {"material": "β-Al₀.₇₅Ga₁.₂₅O₃", "is_an_ordered_model_of_an_alloy": true, "strains_along_the_cell_vectors_in_the_plane_percent": [1.24, 1.39], "principal_strains_in_the_plane_percent": [1.22, 1.45], "strain_along_the_growth_percent": -1.25, "mean_bonds_A": {"Al–O": 1.943, "Ga–O": 1.996, "Ga–O in tetrahedra": 1.851}, "electronic_permittivity_r2scan": 3.47, "share_of_exact_exchange": 0.288, "orbitals_of_the_edges_r2scan": {"valence": {"O 2p": 0.985, "Ga 4p": 0.005}, "conduction": {"O 2s": 0.302, "O 2p": 0.054, "Al 3s": 0.13, "Ga 4s": 0.495, "Ga 4p": 0.018}}, "gap_eV": {"r²SCAN": 3.505, "HSE06": 4.651, "dielectric-dependent hybrid": 5.781, "that hybrid with spin–orbit coupling": 5.781}, "structure_before_relaxing_A": {"symbols": ["O", "O", "O", "O", "O", "O", "O", "O", "O", "O", "O", "O", "Al", "Al", "Al", "Ga", "Ga", "Ga", "Ga", "Ga"], "cell": [[5.809, 0.0, 0.0], [-2.925066, 11.899769, 0.0], [0.0, 0.0, 2.967325]], "positions": [[0.156354, 1.963462, 0.0], [2.764431, 2.05866, 0.0], [0.04208, 5.902285, 0.0], [2.841854, 5.997484, 0.0], [0.119503, 9.841109, 0.0], [2.72758, 9.936307, 0.0], [4.304387, 0.047599, 1.483662], [1.582036, 3.891225, 1.483662], [4.190113, 3.986423, 1.483662], [-1.306179, 7.913346, 1.483662], [1.301898, 8.008545, 1.483662], [-1.420453, 11.85217, 1.483662], [2.990452, 4.045922, 0.0], [-0.106518, 7.853848, 0.0], [1.356015, 1.903963, 1.483662], [1.527919, 9.995806, 1.483662], [4.354899, 1.070979, 0.0], [-1.470965, 10.82879, 0.0], [-0.008432, 4.878905, 1.483662], [2.892366, 7.020864, 1.483662]]}, "structure_after_relaxing_A": {"symbols": ["O", "O", "O", "O", "O", "O", "O", "O", "O", "O", "O", "O", "Al", "Al", "Al", "Ga", "Ga", "Ga", "Ga", "Ga"], "cell": [[5.809, 0.0, 0.0], [-2.925066, 11.899769, 0.0], [0.0, 0.0, 2.95376]], "positions": [[0.21836, 1.962715, 0.0], [2.754704, 2.111545, -0.0], [0.033759, 5.935364, -0.0], [2.833933, 5.91884, 0.0], [0.085036, 9.783703, 0.0], [2.744145, 9.946777, -0.0], [4.305986, 0.058262, 1.47688], [1.589529, 3.864084, 1.47688], [4.138182, 4.002829, 1.47688], [-1.268801, 7.844284, 1.47688], [1.271935, 7.977441, 1.47688], [-1.406892, 11.941722, 1.47688], [2.953981, 4.054633, -0.0], [-0.094406, 7.811038, 0.0], [1.396392, 1.922382, 1.47688], [1.501408, 10.006443, 1.47688], [4.375224, 1.144055, -0.0], [-1.46109, 10.853336, -0.0], [-0.026263, 4.848927, 1.47688], [2.89422, 7.009311, 1.47688]]}}], "superlattice": {"thicknesses_A": {"β-Al₀.₇₅Ga₁.₂₅O₃": 10.3, "β-AlIn₀.₂₅Ga₀.₇₅O₃": 10.5}, "atoms_held": [2, 5, 9, 12, 16, 19, 22, 25, 29, 32, 36, 39, 44, 47, 50, 53, 58, 61, 64, 67, 71, 74, 78, 81, 85, 88, 93, 96, 100, 103, 107, 110, 113, 116, 121, 124, 127, 130, 135, 138], "structure_before_relaxing_A": {"symbols": ["O", "O", "O", "O", "O", "O", "O", "O", "O", "O", "O", "O", "O", "O", "O", "O", "O", "O", "O", "O", "O", "O", "O", "O", "O", "O", "O", "O", "O", "O", "O", "O", "O", "O", "O", "O", "O", "O", "O", "O", "O", "O", "Al", "Al", "Al", "Al", "Al", "Al", "Al", "Al", "Al", "Al", "Ga", "Ga", "Ga", "Ga", "Ga", "Ga", "Ga", "Ga", "Ga", "Ga", "Ga", "Ga", "Ga", "Ga", "Ga", "Ga", "Ga", "Ga", "O", "O", "O", "O", "O", "O", "O", "O", "O", "O", "O", "O", "O", "O", "O", "O", "O", "O", "O", "O", "O", "O", "O", "O", "O", "O", "O", "O", "O", "O", "O", "O", "O", "O", "O", "O", "O", "O", "O", "O", "O", "O", "In", "In", "In", "Al", "Al", "Al", "Al", "Al", "Al", "Al", "Al", "Al", "Al", "Al", "Ga", "Ga", "Ga", "Al", "Al", "Al", "Al", "Ga", "Ga", "Ga", "Ga", "Ga", "Ga", "Ga"], "cell": [[5.809, 0.0, 0.0], [-2.925066, 11.899769, 0.0], [0.0, 0.0, 20.857182]], "positions": [[0.21836, 1.962715, 0.0], [0.21836, 1.962715, 2.95376], [0.21836, 1.962715, 5.90752], [0.21836, 1.962715, 8.86128], [2.754704, 2.111545, 2.95376], [2.754704, 2.111545, 5.90752], [2.754704, 2.111545, 8.86128], [0.033759, 5.935364, 0.0], [0.033759, 5.935364, 2.95376], [0.033759, 5.935364, 5.90752], [0.033759, 5.935364, 8.86128], [2.833933, 5.91884, 2.95376], [2.833933, 5.91884, 5.90752], [2.833933, 5.91884, 8.86128], [0.085036, 9.783703, 0.0], [0.085036, 9.783703, 2.95376], [0.085036, 9.783703, 5.90752], [0.085036, 9.783703, 8.86128], [2.744145, 9.946777, 2.95376], [2.744145, 9.946777, 5.90752], [2.744145, 9.946777, 8.86128], [4.305986, 0.058262, 1.47688], [4.305986, 0.058262, 4.43064], [4.305986, 0.058262, 7.3844], [1.589529, 3.864084, 1.47688], [1.589529, 3.864084, 4.43064], [1.589529, 3.864084, 7.3844], [1.589529, 3.864084, 10.33816], [4.138182, 4.002829, 1.47688], [4.138182, 4.002829, 4.43064], [4.138182, 4.002829, 7.3844], [-1.268801, 7.844284, 1.47688], [-1.268801, 7.844284, 4.43064], [-1.268801, 7.844284, 7.3844], [-1.268801, 7.844284, 10.33816], [1.271935, 7.977441, 1.47688], [1.271935, 7.977441, 4.43064], [1.271935, 7.977441, 7.3844], [1.518174, 0.041953, 1.47688], [1.518174, 0.041953, 4.43064], [1.518174, 0.041953, 7.3844], [1.518174, 0.041953, 10.33816], [2.953981, 4.054633, 0.0], [2.953981, 4.054633, 2.95376], [2.953981, 4.054633, 5.90752], [2.953981, 4.054633, 8.86128], [-0.094406, 7.811038, 2.95376], [-0.094406, 7.811038, 5.90752], [-0.094406, 7.811038, 8.86128], [1.396392, 1.922382, 1.47688], [1.396392, 1.922382, 4.43064], [1.396392, 1.922382, 7.3844], [1.501408, 10.006443, 1.47688], [1.501408, 10.006443, 4.43064], [1.501408, 10.006443, 7.3844], [1.501408, 10.006443, 10.33816], [4.375224, 1.144055, 0.0], [4.375224, 1.144055, 2.95376], [4.375224, 1.144055, 5.90752], [4.375224, 1.144055, 8.86128], [-1.46109, 10.853336, 2.95376], [-1.46109, 10.853336, 5.90752], [-1.46109, 10.853336, 8.86128], [-0.026263, 4.848927, 1.47688], [-0.026263, 4.848927, 4.43064], [-0.026263, 4.848927, 7.3844], [2.89422, 7.009311, 1.47688], [2.89422, 7.009311, 4.43064], [2.89422, 7.009311, 7.3844], [2.89422, 7.009311, 10.33816], [0.178785, 1.755214, 11.840877], [0.178785, 1.755214, 14.846312], [0.178785, 1.755214, 17.851747], [2.671347, 1.874483, 11.840877], [2.671347, 1.874483, 14.846312], [2.671347, 1.874483, 17.851747], [2.671347, 1.874483, -0.0], [0.100165, 6.05882, 11.840877], [0.100165, 6.05882, 14.846312], [0.100165, 6.05882, 17.851747], [2.87577, 6.191707, 11.840877], [2.87577, 6.191707, 14.846312], [2.87577, 6.191707, 17.851747], [2.87577, 6.191707, -0.0], [0.088729, 9.864299, 11.840877], [0.088729, 9.864299, 14.846312], [0.088729, 9.864299, 17.851747], [2.702485, 9.982857, 11.840877], [2.702485, 9.982857, 14.846312], [2.702485, 9.982857, 17.851747], [2.702485, 9.982857, -0.0], [1.348339, 11.846239, 10.33816], [1.348339, 11.846239, 13.343595], [1.348339, 11.846239, 16.34903], [1.348339, 11.846239, 19.354465], [1.440109, 3.761839, 13.343595], [1.440109, 3.761839, 16.34903], [1.440109, 3.761839, 19.354465], [4.373211, 3.946846, 10.33816], [4.373211, 3.946846, 13.343595], [4.373211, 3.946846, 16.34903], [4.373211, 3.946846, 19.354465], [-1.20286, 7.980113, 13.343595], [-1.20286, 7.980113, 16.34903], [-1.20286, 7.980113, 19.354465], [1.291338, 8.136985, 10.33816], [1.291338, 8.136985, 13.343595], [1.291338, 8.136985, 16.34903], [1.291338, 8.136985, 19.354465], [-1.465114, 11.731685, 13.343595], [-1.465114, 11.731685, 16.34903], [-1.465114, 11.731685, 19.354465], [2.954364, 4.066224, 11.840877], [2.954364, 4.066224, 14.846312], [2.954364, 4.066224, 17.851747], [-0.051966, 7.949889, 11.840877], [-0.051966, 7.949889, 14.846312], [-0.051966, 7.949889, 17.851747], [-0.051966, 7.949889, -0.0], [1.311528, 1.721195, 10.33816], [1.311528, 1.721195, 13.343595], [1.311528, 1.721195, 16.34903], [1.311528, 1.721195, 19.354465], [1.49962, 10.028781, 13.343595], [1.49962, 10.028781, 16.34903], [1.49962, 10.028781, 19.354465], [4.322254, 0.987859, 11.840877], [4.322254, 0.987859, 14.846312], [4.322254, 0.987859, 17.851747], [-1.497701, 10.780213, 11.840877], [-1.497701, 10.780213, 14.846312], [-1.497701, 10.780213, 17.851747], [-1.497701, 10.780213, -0.0], [0.039388, 4.991616, 10.33816], [0.039388, 4.991616, 13.343595], [0.039388, 4.991616, 16.34903], [0.039388, 4.991616, 19.354465], [2.934486, 7.240595, 13.343595], [2.934486, 7.240595, 16.34903], [2.934486, 7.240595, 19.354465]]}, "structure_after_relaxing_A": {"symbols": ["O", "O", "O", "O", "O", "O", "O", "O", "O", "O", "O", "O", "O", "O", "O", "O", "O", "O", "O", "O", "O", "O", "O", "O", "O", "O", "O", "O", "O", "O", "O", "O", "O", "O", "O", "O", "O", "O", "O", "O", "O", "O", "Al", "Al", "Al", "Al", "Al", "Al", "Al", "Al", "Al", "Al", "Ga", "Ga", "Ga", "Ga", "Ga", "Ga", "Ga", "Ga", "Ga", "Ga", "Ga", "Ga", "Ga", "Ga", "Ga", "Ga", "Ga", "Ga", "O", "O", "O", "O", "O", "O", "O", "O", "O", "O", "O", "O", "O", "O", "O", "O", "O", "O", "O", "O", "O", "O", "O", "O", "O", "O", "O", "O", "O", "O", "O", "O", "O", "O", "O", "O", "O", "O", "O", "O", "O", "O", "In", "In", "In", "Al", "Al", "Al", "Al", "Al", "Al", "Al", "Al", "Al", "Al", "Al", "Ga", "Ga", "Ga", "Al", "Al", "Al", "Al", "Ga", "Ga", "Ga", "Ga", "Ga", "Ga", "Ga"], "cell": [[5.809, 0.0, 0.0], [-2.925066, 11.899769, 0.0], [0.0, 0.0, 20.857182]], "positions": [[0.213276, 1.858957, -0.024042], [0.229232, 1.929669, 2.934532], [0.21836, 1.962715, 5.90752], [0.226128, 1.873145, 8.865957], [2.751552, 2.099388, 2.940369], [2.754704, 2.111545, 5.90752], [2.746088, 2.076172, 8.857501], [0.056042, 6.005096, 0.007982], [0.033125, 5.945429, 2.951976], [0.033759, 5.935364, 5.90752], [0.05542, 5.992367, 8.841034], [2.823508, 5.925397, 2.94413], [2.833933, 5.91884, 5.90752], [2.835824, 5.941695, 8.888919], [0.056175, 9.830572, -0.048105], [0.086567, 9.783903, 2.951301], [0.085036, 9.783703, 5.90752], [0.091205, 9.791233, 8.85296], [2.740632, 9.956196, 2.938579], [2.744145, 9.946777, 5.90752], [2.738241, 9.92674, 8.883004], [4.289054, 0.046145, 1.476003], [4.305986, 0.058262, 4.43064], [4.306317, 0.050669, 7.376138], [1.577074, 3.854435, 1.468457], [1.589529, 3.864084, 4.43064], [1.584662, 3.861298, 7.379652], [1.523301, 3.813014, 10.216729], [4.131705, 4.022223, 1.503296], [4.138182, 4.002829, 4.43064], [4.138698, 4.011335, 7.351809], [-1.276915, 7.869843, 1.4693], [-1.268801, 7.844284, 4.43064], [-1.274947, 7.854544, 7.379781], [-1.244719, 7.91131, 10.340523], [1.278666, 8.009561, 1.452239], [1.271935, 7.977441, 4.43064], [1.274381, 7.98407, 7.380204], [1.507766, -0.036612, 1.387018], [1.518174, 0.041953, 4.43064], [1.520898, 0.018585, 7.400203], [1.480603, -0.070522, 10.431328], [2.939057, 4.042067, 0.051868], [2.947477, 4.051851, 2.962166], [2.953981, 4.054633, 5.90752], [2.943742, 4.042339, 8.796709], [-0.098585, 7.83005, 2.953082], [-0.094406, 7.811038, 5.90752], [-0.089215, 7.857452, 8.848539], [1.391707, 1.865725, 1.448035], [1.396392, 1.922382, 4.43064], [1.394098, 1.892622, 7.391013], [1.518359, 10.017251, 1.434209], [1.501408, 10.006443, 4.43064], [1.503942, 10.009935, 7.390147], [1.512176, 10.018172, 10.387752], [4.353752, 1.088829, -0.028978], [4.374798, 1.132982, 2.947474], [4.375224, 1.144055, 5.90752], [4.361693, 1.120948, 8.862788], [-1.457378, 10.857029, 2.93153], [-1.46109, 10.853336, 5.90752], [-1.466342, 10.832491, 8.887941], [-0.030341, 4.873108, 1.463901], [-0.026263, 4.848927, 4.43064], [-0.028645, 4.863822, 7.390149], [2.892435, 7.013762, 1.463754], [2.89422, 7.009311, 4.43064], [2.892321, 7.012061, 7.385323], [2.910205, 7.113003, 10.31966], [0.181619, 1.843697, 11.847998], [0.178785, 1.755214, 14.846312], [0.176865, 1.806427, 17.859235], [2.684652, 1.912409, 11.85426], [2.671347, 1.874483, 14.846312], [2.680965, 1.892947, 17.848357], [2.744244, 2.065766, -0.015725], [0.054927, 5.989155, 11.820345], [0.100165, 6.05882, 14.846312], [0.062182, 6.004189, 17.885276], [2.85296, 6.165921, 11.877981], [2.87577, 6.191707, 14.846312], [2.851687, 6.16698, 17.823644], [2.82949, 5.949989, -0.044226], [0.063853, 9.841382, 11.873901], [0.088729, 9.864299, 14.846312], [0.079141, 9.852032, 17.872164], [2.734695, 9.984106, 11.918967], [2.702485, 9.982857, 14.846312], [2.696199, 10.005154, 17.843357], [2.737279, 10.000796, -0.091548], [1.357569, 11.926564, 10.331553], [1.349919, 11.852382, 13.33659], [1.348339, 11.846239, 16.34903], [1.346486, 11.871199, 19.368747], [1.458462, 3.767314, 13.329988], [1.440109, 3.761839, 16.34903], [1.517681, 3.808048, 19.479519], [4.24995, 3.974052, 10.128755], [4.368899, 3.931535, 13.323926], [4.373211, 3.946846, 16.34903], [4.241186, 3.984584, 19.56584], [-1.201447, 7.959073, 13.346075], [-1.20286, 7.980113, 16.34903], [-1.242509, 7.911201, 19.359064], [1.270017, 8.032344, 10.358686], [1.282804, 8.126723, 13.349033], [1.291338, 8.136985, 16.34903], [1.288838, 8.095348, 19.353005], [-1.458352, 11.762795, 13.366161], [-1.465114, 11.731685, 16.34903], [-1.443111, 11.793279, 19.327168], [2.981801, 4.077355, 11.785021], [2.954364, 4.066224, 14.846312], [2.97506, 4.065661, 17.901978], [-0.075085, 7.896278, 11.833304], [-0.051966, 7.949889, 14.846312], [-0.0689, 7.91377, 17.871992], [-0.089573, 7.880986, -0.004369], [1.353198, 1.819889, 10.360597], [1.32255, 1.758007, 13.354215], [1.311528, 1.721195, 16.34903], [1.350343, 1.794974, 19.349071], [1.492076, 10.022721, 13.365991], [1.49962, 10.028781, 16.34903], [1.491699, 10.019082, 19.328254], [4.342318, 1.02929, 11.857577], [4.322254, 0.987859, 14.846312], [4.334084, 0.991472, 17.852626], [-1.484174, 10.805184, 11.881774], [-1.497701, 10.780213, 14.846312], [-1.497957, 10.791349, 17.853232], [-1.480822, 10.819908, -0.051886], [0.007053, 4.911469, 10.311798], [0.042023, 4.972746, 13.352202], [0.039388, 4.991616, 16.34903], [0.004829, 4.917373, 19.395412], [2.928554, 7.241418, 13.350168], [2.934486, 7.240595, 16.34903], [2.904212, 7.122975, 19.380774]]}}, "run_times": ["r²SCAN relaxation of a strained layer in the DFT code (20 atoms): 32 s on 16 vCPUs (AMD EPYC).", "r²SCAN bands and permittivity of a strained layer in the DFT code (20 atoms): 92 s on 16 vCPUs (AMD EPYC).", "r²SCAN, HSE06, dielectric-dependent hybrid and spin–orbit levels of a strained layer in the DFT code (20 atoms): 115 s on 16 vCPUs (Intel Xeon).", "r²SCAN relaxation of a strained layer in the DFT code (20 atoms): 41 s on 16 vCPUs (AMD EPYC).", "r²SCAN bands and permittivity of a strained layer in the DFT code (20 atoms): 255 s on 16 vCPUs (AMD EPYC).", "r²SCAN, HSE06, dielectric-dependent hybrid and spin–orbit levels of a strained layer in the DFT code (20 atoms): 111 s on 16 vCPUs (Intel Xeon).", "r²SCAN relaxation of the superlattice (140 atoms): 114 s on 16 vCPUs (AMD EPYC)."]}